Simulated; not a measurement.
{"formula": "NaCuZrCl6", "space_group": "P-31c", "property": "band gap", "method": {"name": "HSE06, without phonons or spin–orbit coupling, but for the values that name the coupling", "program": "dft", "known_error": "In our tests on nine compounds of Cu with an early transition metal, HSE06 was usually too wide, by 0.3 eV on average, and in two such oxides of Ag it was within 0.25."}, "notes": ["HSE06's band edges were sought on its k-mesh, at points where the ground state's bands lie at or near their edges, and where its own levels pointed to a narrower gap. So a place that symmetry doesn't fix is usually taken from those bands, and is only rough.", "Coordinates of k are in the reciprocal axes of the conventional cell.", "The remaining notes are on the crystal's structure and ground state.", "r²SCAN binds monovalent Cu in halides too weakly against divalent Cu and the metal, by 0.3 to 0.5 eV for each Cu atom in our tests against measurement. So it makes the real CuCl, CuBr and CuI unstable, and halides with less Cu too stable."], "values": {"band_gap_eV": 2.7, "gap_type": "indirect, but nearly direct", "valence_top_at": "Γ", "conduction_bottom_at": "M", "least_direct_gap_eV": 2.72, "least_direct_gap_at": "near k = (0.43, 0.14, 0.33)", "band_gap_with_spin_orbit_eV": 2.68}, "structure": {"cell": {"a": 6.343, "c": 12.128}, "sites": [["Na", "2b", 0, 0, 0], ["Cu", "2c", "1/3", "2/3", 0.25], ["Zr", "2d", "2/3", "1/3", 0.25], ["Cl", "12i", 0.0044, 0.3564, 0.6326]], "relaxed_in": "r²SCAN+rVV10", "starting_structure": "a calculated one from the Alexandria database"}, "ground_state": {"method": "r²SCAN+rVV10", "program": "dft", "energy_above_hull_meV_per_atom": 30, "band_gap_eV": 1.29, "magnetic_order": "none"}, "notes_on_the_results": {"notes": ["The gap with spin–orbit coupling is HSE06's, less the 0.02 eV that the coupling takes from the gap in r²SCAN on this structure."]}, "run_times": {"this_property": ["HSE06 single point with band energies (18 atoms, 48 k-points, bands at 5 k-points): 76 s on 16 vCPUs (Intel Xeon).", "r²SCAN single point, 2 runs (18 atoms): 17 s (108 k-points) and 20 s (32 k-points) on 4 vCPUs (Intel Xeon).", "r²SCAN single point with band energies, 2 runs (18 atoms, 32 k-points): 10 s (bands at 46 k-points) and 12 s (bands at 39 k-points) on 16 vCPUs (Intel Xeon).", "r²SCAN+SOC single point with band energies (18 atoms, 32 k-points, with a search for the band edges over many further k-points): 26 s on 16 vCPUs (Intel Xeon).", "Together these used 36 vCPU-minutes.", "Of these, the runs added for a study of the band edges with spin–orbit coupling (methods run: r²SCAN, r²SCAN+SOC) used 15 vCPU-minutes.", "A calculation may also rest on runs that weren't added for it."]}}